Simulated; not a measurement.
{"formula": "FrInP2S7", "space_group": "C2", "property": "spin–orbit splittings at the band edges", "method": {"name": "r²SCAN with spin–orbit coupling", "program": "dft", "known_error": "In our tests on 11 semiconductors with no atom heavier than tellurium, r²SCAN's split-off energies were typically 5% under the measured ones (in Carrier and Wei, arXiv:cond-mat/0403409), while its gaps are usually too narrow, and its spin splittings have had only one test against measurement (Sakano et al., arXiv:1205.3005)."}, "notes": ["The bands, and so the gap, were made self-consistent with spin–orbit coupling, with no atom moved.", "Coordinates of k are in the reciprocal axes of the conventional cell.", "The remaining notes are on the crystal's structure and ground state.", "Nearly all the compounds of Fr from which the hull is built are copies of like elements' compounds, so a missing competing phase is likelier than usual.", "The gap in r²SCAN+rVV10 is typically 20 to 30% too narrow, by our tests."], "values": {"r²SCAN_gap_without_the_coupling_eV": 2.45, "r²SCAN_gap_with_the_coupling_eV": 2.44, "valence_top_at": "near k = (0, 0, 0.02)", "conduction_bottom_at": "near k = (0.19, 0, −0.28)", "valence_spin_splitting_meV": 1, "valence_spin_splitting_coefficient_α_eV_Å": 0.05, "conduction_spin_splitting_meV": 4}, "structure": {"cell": {"a": 8.857, "b": 9.874, "c": 6.732, "beta": 97.92}, "sites": [["Fr", "2a", 0, 0, 0], ["In", "2b", 0, 0.6009, 0.5], ["P", "4c", 0.1943, 0.2554, 0.5862], ["S", "2b", 0, 0.1265, 0.5], ["S", "4c", 0.1309, 0.4166, 0.7407], ["S", "4c", 0.1699, 0.6381, 0.2159], ["S", "4c", 0.2023, 0.7864, 0.6587]], "relaxed_in": "r²SCAN+rVV10", "starting_structure": "a guess, made by putting other elements into another crystal's structure, with its cell estimated from like compounds, by learned potentials and a fit to DFT's volumes"}, "ground_state": {"method": "r²SCAN+rVV10", "program": "dft", "energy_above_hull_meV_per_atom": 0, "magnetic_order": "none"}, "notes_on_the_results": {"notes": ["Without the coupling, neither edge is a threefold level that lies clear of the other bands, so no split-off energy is given.", "Spins at the valence edge: the band's two branches lie 1.5 meV apart. The edge lies 0.015 Å⁻¹ from Γ, where time reversal makes them meet, and under 1 meV higher than the band there. Near Γ they part by 2αk, with a linear coefficient α of 0.05 eV Å roughly along [0 0 1] and next to nothing across it. The spins keep mostly to one axis, along [3 0 −1]. Their component along it makes up 99% of their squared length, with each direction of k weighted by its splitting squared. Rashba's pattern makes up 54% of the spins' squared length, with the same weights.", "Spins at the conduction edge: the band's two branches lie 3.8 meV apart. The edge is a valley away from the k-points at which time reversal makes them meet, so it has no linear coefficient."]}, "run_times": {"this_property": ["r²SCAN single point, 2 runs (11 atoms): 8 s (36 k-points) and 21 s (150 k-points) on 4 vCPUs (AMD EPYC).", "r²SCAN single point with band energies (11 atoms, 36 k-points, bands at 85 k-points): 8 s on 16 vCPUs (AMD EPYC).", "r²SCAN single point with band energies, 2 runs (11 atoms, 36 k-points): 11 s (bands at 10 k-points) and 15 s (bands at 16 k-points) on 4 vCPUs (AMD EPYC).", "r²SCAN+SOC single point with band energies (11 atoms, 36 k-points, with a search for the band edges over many further k-points): 3.0 min on 16 vCPUs (AMD EPYC).", "Together these used 55 vCPU-minutes."]}}